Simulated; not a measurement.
{"formula": "LaPO4", "space_group": "P2_1/c", "property": "Seebeck coefficient against doping and temperature", "of": {"carriers": "electrons"}, "method": {"name": "Boltzmann equation at a constant relaxation time, on HSE06's bands with spin–orbit coupling, as our own script fitted them to its levels and r²SCAN's", "program": "The DFT code and BoltzTraP2 26.3.1"}, "notes": ["BoltzTraP2 interpolated the bands from 150 k-points that symmetry leaves distinct, and misses further points near the edges by about 1 meV.", "Each mass is that of one parabolic band with as many electrons and the same conductivity or Seebeck coefficient.", "The values without an axis are for grains of all orientations side by side. In so low a symmetry the axes are the conductivity's principal ones, which are found anew at each doping and temperature.", "While one sign of carrier conducts, the coefficient depends on how the relaxation time changes with energy, and not on its length. The second set of values has scattering in proportion to the density of states, which in doped crystals missed measurements by more, nearly always falling short, and sometimes had the wrong sign.", "Doping only moves the Fermi level in the static crystal's bands, which is crude at 10²¹ per cm³. Phonon drag and polarons are left out, and whether the crystal can be so doped or so heated isn't calculated.", "The remaining notes are on the crystal's structure and ground state.", "The gap in r²SCAN is typically 20 to 30% too narrow, by our tests."], "caution": "Some of these results are doubtful; see the notes after them.", "structure": {"cell": {"a": 6.511, "b": 7.097, "c": 8.299, "beta": 126.42}, "sites": [["La", "4e", 0.1818, 0.16, 0.2826], ["P", "4e", 0.3078, 0.6638, 0.1953], ["O", "4e", 0.1173, 0.6693, 0.6195], ["O", "4e", 0.1958, 0.5078, 0.2506], ["O", "4e", 0.3293, 0.6075, 0.0264], ["O", "4e", 0.4186, 0.215, 0.1291]], "relaxed_in": "r²SCAN", "starting_structure": "a measured one from the Crystallography Open Database"}, "values": {"net_doping_per_cm3": [1e+18, 1e+19, 1e+20, 1e+21], "seebeck_coefficient_microvolt_per_K": {"300 K": [-721, -523, -326, -139], "600 K": [-790, -592, -393, -196], "900 K": [-824, -625, -427, -228]}, "seebeck_coefficient_with_scattering_by_density_of_states_microvolt_per_K": {"300 K": [-668, -470, -274, -90], "600 K": [-750, -552, -354, -159], "900 K": [-794, -595, -397, -199]}, "seebeck_coefficient_by_axis_microvolt_per_K": {"best conducting": {"300 K": [-722, -523, -326, -132], "600 K": [-780, -582, -383, -184], "900 K": [-812, -613, -415, -215]}, "second": {"300 K": [-719, -521, -323, -136], "600 K": [-822, -623, -426, -232], "900 K": [-852, -654, -456, -257]}, "third": {"300 K": [-721, -523, -329, -172], "600 K": [-795, -596, -398, -203], "900 K": [-833, -634, -436, -238]}}, "conductivity_over_relaxation_time_1e18_per_ohm_m_s": {"300 K": [0.0054, 0.054, 0.53, 4.4], "600 K": [0.0031, 0.031, 0.3, 2.7], "900 K": [0.0019, 0.019, 0.19, 1.8]}, "conductivity_over_relaxation_time_by_axis_1e18_per_ohm_m_s": {"best conducting": {"300 K": [0.011, 0.11, 1.1, 9.2], "600 K": [0.0061, 0.061, 0.6, 5.2], "900 K": [0.0036, 0.036, 0.36, 3.3]}, "second": {"300 K": [0.0026, 0.026, 0.25, 2.0], "600 K": [0.0017, 0.017, 0.17, 1.6], "900 K": [0.0012, 0.012, 0.12, 1.2]}, "third": {"300 K": [0.0025, 0.025, 0.24, 1.9], "600 K": [0.0015, 0.015, 0.14, 1.3], "900 K": [0.00096, 0.0096, 0.095, 0.88]}}, "fermi_level_above_the_conduction_band_bottom_eV": {"300 K": [-0.16, -0.1, -0.04, 0.03], "600 K": [-0.39, -0.27, -0.15, -0.02], "900 K": [-0.63, -0.46, -0.28, -0.09]}, "conductivity_mass_in_electron_masses": {"300 K": [5.2, 5.2, 5.3, 6.4], "600 K": [9.2, 9.2, 9.3, 10], "900 K": [14, 15, 15, 16]}, "seebeck_mass_in_electron_masses": {"300 K": [5.8, 5.8, 5.8, 5.5], "600 K": [5.0, 5.0, 4.9, 4.7], "900 K": [4.3, 4.3, 4.3, 4.1]}, "highest_power_factor_over_relaxation_time_1e10_W_per_m_K2_s": {"300 K": 9.0, "600 K": 10, "900 K": 9.2}, "doping_at_that_power_factor_per_cm3": {"300 K": 6e+20, "600 K": 1e+21, "900 K": 1e+21}, "seebeck_coefficient_at_that_power_factor_microvolt_per_K": {"300 K": -180, "600 K": -196, "900 K": -228}, "gap_of_these_bands_eV": 7.49}, "ground_state": {"method": "r²SCAN", "program": "dft", "energy_above_hull_meV_per_atom": 0, "magnetic_order": "none"}, "notes_on_the_results": {"notes": ["The electrons are so heavy that they may hop rather than move in bands, which the calculation assumes.", "The bands are r²SCAN's, corrected by a fit to HSE06's own levels at 60 k-points. Near the edges the fit misses a point that is left out of it by about 28 meV, on average.", "The bands have a gap of 7.49 eV, against a gap of 5.34 eV in r²SCAN with spin–orbit coupling. HSE06 places f bands only roughly, so these results would be unreliable if the narrow f bands of La lay near a band edge, which this calculation doesn't tell.", "Within 0.3 eV of their bottom, the conduction bands have minima at a point near k = (0.08, 0.32, −0.13) (2 valleys), at the zone-boundary point k = (0.5, 0.5, −0.5) (one valley, 0.10 eV higher), at the zone-boundary point k = (0.5, 0.5, 0) (one valley, 0.10 eV higher), at a point near k = (0.18, 0.5, −0.27) (2 valleys, 0.15 eV higher) and further off at other points. Here k is in the reciprocal axes of the conventional cell. Near the conduction band's bottom the fit misses one of HSE06's own levels by 115 meV, so a valley there may be only the fit's, and the electrons' masses and coefficients may be well off. Valleys with a barrier of under 15 meV between them count as one.", "The highest power factor is sought among the dopings of 10¹⁷ to 10²¹ per cm³ that give the coefficient the carriers' own sign, and leave the Fermi level within 0.5 eV of the gap. At 600 and 900 K it is still rising at one of those limits.", "The remaining notes are on the crystal's structure and ground state.", "Only estimates put some other structures of this formula higher, so one may still be lower. They rest partly on a stored DFT result in the DFT code's r²SCAN, and partly on structures that a learned potential relaxed, and DFT didn't."], "on_the_method": {"known_error": "In our only tests with gaps over 1 eV in r²SCAN, on three oxides and TiCoSb, whose gaps reach 2.2 eV, it fell short of all 14 measured coefficients, typically by a third."}}, "run_times": {"this_property": ["r²SCAN+SOC single point with band energies, 6 runs (24 atoms, 36 k-points): from 13 s (bands at 5 k-points) to 89 s (bands at 68 k-points) on 16 vCPUs, summing to 5.0 min.", "Gaussian-process model of a hybrid's correction to the bands, 5 runs: 1 to 6 s each on 4 vCPUs (Intel Xeon), summing to 16 s.", "HSE06+SOC single point with band energies, 4 runs (24 atoms, 12 k-points, light settings): from 2.7 min to 3.2 min (both of those: bands at 12 k-points) on 16 vCPUs (AMD EPYC), summing to 12 min.", "BoltzTraP2, band interpolation and Boltzmann transport (24 atoms, 36 bands, 150 irreducible k-points): 9 s on 4 vCPUs (Intel Xeon).", "BoltzTraP2, band interpolation and search for valleys (24 atoms, 36 bands, 150 irreducible k-points): 3 s on 4 vCPUs (Intel Xeon).", "Together these used 4.5 vCPU-hours."]}}